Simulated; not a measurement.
{"formula": "La2PtAu3Ga4", "space_group": "P-4m2", "property": "Mössbauer parameters", "of": {"nucleus": "197Au"}, "method": {"name": "r²SCAN", "program": "dft", "known_error": "Those of linear gold(I) were 11 to 38% too small, and those of square-planar gold(III) up to 1.9 mm/s off, most of all where the measured one is near zero."}, "notes": ["Spin–orbit coupling is left out, which can move the gradients at and beside Pt and Au. In our tests it moved some heavy elements' by next to nothing, and Bi's in Bi₂Se₃ by over half.", "The line was fitted to shifts from −1.47 to +2.45 mm/s, so one outside that range may be further off."], "caution": "Some of these results are doubtful; see the notes after them.", "values": {"sites": {"Au1": {"isomer_shift_mm_per_s": null, "quadrupole_splitting_mm_per_s": 0.1, "Vzz_1e21_V_per_m2": 0.98, "asymmetry": 0, "Vzz_axis": "along c"}, "Au2": {"isomer_shift_mm_per_s": null, "quadrupole_splitting_mm_per_s": 0.27, "Vzz_1e21_V_per_m2": 2.38, "asymmetry": 0.57, "Vzz_axis": "along c (towards a neighbouring Ga)"}}}, "structure": {"cell": {"a": 4.443, "c": 10.387}, "sites": [["La", "2g", 0, 0.5, 0.2492], ["Pt", "1a", 0, 0, 0], ["Au", "1b", 0.5, 0.5, 0], ["Au", "2g", 0, 0.5, 0.6317], ["Ga", "1c", 0.5, 0.5, 0.5], ["Ga", "1d", 0, 0, 0.5], ["Ga", "2g", 0, 0.5, 0.8761]], "relaxed_in": "r²SCAN", "starting_structure": "a calculated one from the Alexandria database"}, "ground_state": {"method": "r²SCAN", "program": "dft", "energy_above_hull_meV_per_atom": 27, "magnetic_order": "none"}, "notes_on_the_results": {"notes": ["The parameters are for atoms at rest. Velocities are for the γ ray of 77.3 keV. The splitting has the sign of eQVzz, for the ground level's tabulated quadrupole moment Q of +547 mb (Stone, IAEA, INDC(NDS)-0833, 2021). A site's number counts its element's sites in the structure's order.", "At Au1 the isomer shift comes out as +3.38 mm/s.", "At Au1, a coarser mesh of k-points changes the quadrupole splitting by 0.01 mm/s.", "At Au2 the isomer shift comes out as +4.56 mm/s.", "At Au2, a coarser mesh of k-points changes the quadrupole splitting by 0.04 mm/s.", "By Löwdin's projections in the DFT code, Au1's d orbitals hold 9.56 electrons, and dxy + dx²−y² − (dxz + dyz)/2 − dz² is +0.01, with z along the axis of Vzz; Au2's d orbitals hold 9.51 electrons, and dxy + dx²−y² − (dxz + dyz)/2 − dz² is −0.02, with z along the axis of Vzz. These counts move charge from anions to cations, so they compare only between sites with like neighbours, and to about 0.03 electron. A positive imbalance makes Vzz more positive, but uneven p orbitals, which aren't counted, often outweigh it.", "The isomer shift is against a source in Pt, from the density at the nucleus by a straight line that is fitted to the measured shifts of 12 sites. It misses those by nearly a fifth of their range, so the shift isn't given as a value."]}, "run_times": {"this_property": ["r²SCAN single point with electric field gradients (10 atoms, 1,960 k-points): 68 s on 4 vCPUs (Intel Xeon).", "r²SCAN single point with electric field gradients on a coarser k-mesh as a check (10 atoms, 968 k-points): 87 s on 4 vCPUs (Intel Xeon).", "r²SCAN single point (10 atoms, 432 k-points): 45 s on 4 vCPUs (AMD EPYC).", "Together these used 13 vCPU-minutes."]}}